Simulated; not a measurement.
{"formula": "RaPu(PO4)2", "space_group": "C2/c", "property": "magnetic ground state among collinear orders", "method": {"name": "r²SCAN", "program": "dft", "known_error": "On compounds of Ce, Yb and the actinides in our tests, it told rightly whether a magnet has a net moment or is an antiferromagnet in 29 of 41, and gave moments to 30 of 43 that have no magnetic order."}, "notes": ["The moments are spins alone, and a site's is that within a sphere whose radius is about 0.4 of its atom's shortest bond.", "The values with spin–orbit coupling rest on a further run, with no atom moved and the spins started along c. All the others leave it out. A small change in an actinide's spin doesn't show that the coupling matters little.", "Nearly all the compounds of Ra from which the hull is built are copies of like elements' compounds, so a missing competing phase is likelier than usual.", "A partly filled 5f shell has several states in r²SCAN, and a calculation can end in one that is up to 0.1 eV per atom above the lowest, with another gap and another ranking of the magnetic orders.", "The moments on plutonium are the spins alone, without the orbital moment, which opposes the spin and is usually as large or larger. The real moments on plutonium, and their order, may be quite different, or they may vanish.", "r²SCAN puts the filled 5f levels of plutonium too high and the empty ones too low, so the real gap may be much wider than r²SCAN's, as it was by 1.5 to 2 eV in our tests of three dioxides.", "With spin–orbit coupling a gap in r²SCAN is usually too narrow, so it needn't be nearer the real one than the gap without."], "caution": "Some of these results are doubtful; see the notes after them.", "structure": {"cell": {"a": 13.083, "b": 5.364, "c": 9.398, "beta": 102.59}, "sites": [["Ra", "4c", 0.25, 0.25, 0], ["Pu", "4e", 0, 0.1786, 0.25], ["P", "8f", 0.0879, 0.2614, 0.6125], ["O", "8f", 0.0273, 0.1833, 0.9075], ["O", "8f", 0.1083, 0.4825, 0.1861], ["O", "8f", 0.1212, 0.276, 0.4648], ["O", "8f", 0.1488, 0.0502, 0.7074]], "relaxed_in": "r²SCAN", "starting_structure": "a guess, made by putting other elements into another crystal's structure, with its cell estimated from like compounds, by learned potentials and a fit to DFT's volumes"}, "values": {"magnetic_order": "ferromagnetic", "kind_of_order_is_decided_in_this_method": false, "net_moment_μB_per_formula_unit": 4.0, "magnetisation_T": 0.29, "site_moments_μB": {"Pu": 3.65}, "with_spin_orbit": {"sizes_of_spin_moments_μB": {"Pu": 3.5}, "net_spin_moment_μB_per_formula_unit": 3.86}, "without_it_on_the_same_k_points": {"sizes_of_spin_moments_μB": {"Pu": 3.65}, "net_spin_moment_μB_per_formula_unit": 4.0}, "list_of_orders": [{"order": "parallel spins", "energy_meV_per_magnetic_atom": 0}, {"order": "spins opposed in none of the Pu–Pu pairs at 5.07 Å and all at 7.07 Å", "energy_meV_per_magnetic_atom": 0.0}, {"order": "spins opposed in half of the Pu–Pu pairs at 5.07 Å and none at 7.07 Å", "energy_meV_per_magnetic_atom": 0.2}, {"order": "spins opposed in half of the Pu–Pu pairs at 5.07 Å and all at 7.07 Å", "energy_meV_per_magnetic_atom": 0.2}, {"order": "spins opposed in all of the Pu–Pu pairs at 5.07 Å and none at 7.07 Å", "energy_meV_per_magnetic_atom": 0.4}]}, "ground_state": {"method": "r²SCAN", "program": "dft", "energy_above_hull_meV_per_atom": 0}, "notes_on_the_results": {"notes": ["By their coarse meshes of k-points, the list's energies can be several meV off.", "The lowest orders that were compared lie within 1 meV per magnetic atom of each other, so in this method the crystal would order only below about 10 K, if at all, unless other pairs of spins couple more strongly.", "The magnetic order is undecided, since the lowest states are too close to rank with confidence. One of them has opposed spins and no net moment, and the values are for another.", "This is the lowest state found from ten collinear starts. The list's distances and energies, per Pu, are from rougher runs with fewer k-points, on the structure relaxed from parallel spins. With the full k-points, and relaxed only where that promised a gain, the best other state lies within 0.1 meV per Pu of it. In the rougher runs, an opposed order at +0.4 meV per Pu has a gap in r²SCAN that is 0.12 eV wider than parallel spins'. The list leaves out further states, from +0.4 up."]}}